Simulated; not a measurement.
{"material": "amorphous SiO₂/largely crystalline HfO₂ with an oxide layer of 50% P and 50% Y", "family": "dipole layers between amorphous silica and largely crystalline hafnia", "design": {"dopant": "P", "codopant": "Y", "share": 50}, "added_cations_1e14_per_cm2": {"P": 3.63, "Y": 3.63}, "method": "Learned potentials made this structure. NEP89 quenched the two films, and PET-MAD relaxed them, and then, with every mass set to 25 u, melted the middle of the stack at 5000 K, held it at 3200 K for 4.5 ps, cooled it to 1400 K in 9 ps and then to 100 K, and relaxed it. r²SCAN at 500 eV (PAW, Γ point, dipole correction) then relaxed it for up to 12 steps, towards 0.12 eV/Å. Atoms tagged 0 stayed where the potentials put them, and those tagged 2 moved as one body. A threshold shift is the vacuum step of a blank, which is the same stack with a layer of HfO₂, less this stack's. In trials with P alone, no chain of bonds joined the silica to the hafnia in 3 of 16 cells. The shift of such a cell is that of two separate faces with the oxide between them, and not of a bonded gate stack.", "check_against_measurements": "This method missed its check: for six elements, differences between mean shifts were 0.32 V off, where 0.25 was allowed and predicting no change gives 0.44. That supports a large change's direction, and not its size. The other quantities are unchecked. No measured shift was compared for P. Measured with Y alone, in other stacks: −0.14 V for 0.1 nm of its oxide, and −0.22 V for 0.7 nm (Zheng et al., IEEE Transactions on Electron Devices, 2022).", "limits": "There is no silicon channel, gate metal or fixed charge, and the layer was put at the interface by hand. The potentials have no explicit long-range electrostatics. PET-MAD's energies favour large dipoles more than r²SCAN's do, so it probably exaggerates differences between layers. The slab's free faces can set its gap.", "note": "This is one small glass. Its step scatters by about 0.8 V from glass to glass, so only the mean of many is a prediction. A state's shares are as the DFT code divides it among the atoms, and another division would give other shares.", "caution": "Some of these results are doubtful; see the notes after them.", "zero_of_the_shifts": "The blank only adds HfO₂ to HfO₂, which should shift nothing, yet its vacuum step lies 0.26 ± 0.05 V from that of the stack with no layer, for an unknown cause. So the zero of these shifts is unsure by about that much, and those from the blank were mostly more negative than the measured ones.", "threshold_shift_of_all_cells_V": {"mean": -0.352, "standard_error": 0.103, "cells": 126, "mean_from_the_stack_with_no_layer": -0.091}, "r2SCAN": {"vacuum_step_hafnia_less_silica_eV": -1.395, "slab_gap_eV": 4.247, "highest_filled_state_shares": {"Si": 0.0, "O": 0.94, "Hf": 0.06, "Y": 0.0, "P": 0.0}, "lowest_empty_state_shares": {"Si": 0.0, "O": 0.38, "Hf": 0.62, "Y": 0.0, "P": 0.0}, "threshold_shift_V": -0.687, "largest_force_left_eV_per_angstrom": 0.075, "dopants": {"P": {"effective_coordination_number": 3.96, "oxygen_bond_angstrom": 1.532, "share_of_its_oxygens_on_Si": 0.31, "share_of_its_oxygens_on_Hf": 0.31}, "Y": {"effective_coordination_number": 5.04, "oxygen_bond_angstrom": 2.23, "share_of_its_oxygens_on_Si": 0.18, "share_of_its_oxygens_on_Hf": 0.47}}, "Si_O_Si_bridges": 44, "oxygens_on_one_Si": 8, "O_O_bonds": 0}, "structure_from_the_learned_potentials": {"cell_angstrom": [10.5, 10.5, 30.0], "elements": "Si Si Si O O Si O Si O O O O O Si O Si O Si O O O Si O O Si O O O O O Si Si Si O Si Si O Si O O O O Si O Si O O O O O Si Si O O O Si Si O O O Si O O Si O O O O O O O O Hf O O O Hf O O O O O O O O O O O Hf Hf O O O O Hf O Hf Hf Hf Hf Hf O O O O Hf O Hf O Hf Hf O O O O Hf O O Hf O Hf Hf Hf O O Hf Hf O Hf Hf O O O O Hf O O O O O O O O O O Y O O O O O P O O Y O O O Y Y O O P O P P O O", "tags": "100000100111101010100010000011111100110000011010001111111110111101101000122212212212222111111221112121211212122211211122211221112212212111221221111111111111111111111111", "positions_angstrom": [[4.425, 6.353, 12.113], [4.351, 6.326, 8.996], [2.448, 8.462, 8.147], [2.838, 4.144, 6.307], [7.627, 9.33, 5.449], [5.653, 1.527, 7.896], [5.135, 0.822, 9.228], [7.677, 0.293, 6.143], [6.146, 0.677, 6.577], [1.212, 4.111, 12.7], [7.036, 2.571, 13.917], [3.893, 6.541, 10.556], [3.902, 7.143, 13.408], [7.079, 5.138, 6.249], [8.631, 6.863, 12.703], [1.261, 4.443, 6.557], [2.273, 4.244, 10.406], [0.442, 7.311, 6.498], [4.861, 9.456, 10.918], [1.574, 8.473, 6.763], [0.241, 3.421, 5.755], [9.214, 2.897, 6.072], [7.59, 4.538, 12.163], [8.537, 1.519, 5.413], [8.112, 7.9, 6.079], [5.745, 7.101, 8.837], [7.882, 7.853, 7.7], [10.353, 6.924, 7.948], [10.148, 3.929, 10.501], [9.905, 10.258, 12.19], [0.084, 7.607, 9.442], [9.025, 10.075, 10.777], [7.581, 6.132, 11.753], [0.505, 6.265, 10.244], [7.291, 6.694, 8.689], [4.309, 4.074, 6.985], [5.569, 0.873, 12.622], [5.842, 1.507, 14.12], [3.362, 9.729, 8.495], [4.557, 2.524, 7.298], [8.149, 4.062, 5.688], [8.451, 0.153, 7.561], [8.473, 1.536, 8.43], [9.511, 8.683, 10.073], [4.039, 10.33, 9.808], [7.405, 5.312, 7.841], [1.414, 8.512, 9.382], [3.285, 7.091, 8.061], [7.002, 2.208, 8.499], [9.685, 7.836, 5.645], [6.019, 9.976, 11.922], [0.076, 3.22, 11.889], [7.925, 6.414, 10.155], [3.948, 4.808, 12.443], [9.393, 2.844, 12.887], [8.087, 3.633, 13.387], [2.188, 1.228, 11.78], [9.068, 0.929, 9.859], [0.627, 8.575, 13.607], [4.376, 4.826, 8.42], [2.692, 3.961, 11.964], [6.031, 6.523, 11.978], [0.768, 1.85, 11.404], [0.852, 4.747, 9.751], [0.984, 4.418, 8.176], [3.148, 2.421, 12.256], [2.8, 0.53, 10.51], [9.368, 2.627, 7.67], [7.468, 9.957, 11.229], [7.318, 6.586, 5.515], [1.026, 5.926, 5.919], [5.529, 4.662, 6.06], [5.849, 10.098, 20.243], [3.729, 6.409, 22.765], [6.216, 1.162, 24.524], [3.729, 9.908, 22.766], [6.858, 3.095, 20.462], [6.258, 6.409, 22.567], [1.011, 6.405, 22.588], [5.03, 4.38, 20.924], [6.215, 4.66, 24.521], [3.417, 1.155, 24.585], [8.464, 4.4, 17.245], [8.656, 8.157, 24.587], [0.971, 4.655, 24.544], [6.216, 8.165, 24.517], [8.985, 2.902, 22.773], [0.876, 6.151, 19.39], [8.85, 0.765, 19.281], [0.313, 7.771, 18.268], [7.372, 9.776, 18.886], [2.213, 0.277, 17.193], [5.475, 8.176, 20.819], [6.258, 9.916, 22.563], [2.268, 6.406, 24.168], [0.268, 8.185, 20.761], [2.224, 5.069, 18.161], [2.078, 6.763, 20.858], [10.103, 1.154, 23.067], [9.282, 4.955, 19.148], [7.509, 9.907, 24.152], [3.556, 6.172, 19.477], [1.012, 9.907, 22.587], [10.078, 8.698, 16.534], [2.187, 1.414, 20.216], [2.267, 2.904, 24.167], [9.014, 6.934, 18.575], [10.1, 4.654, 23.07], [2.779, 8.523, 21.098], [7.509, 6.406, 24.154], [2.268, 9.906, 24.168], [8.985, 9.905, 22.771], [2.32, 4.145, 20.514], [7.312, 1.046, 20.608], [6.26, 2.905, 22.565], [0.688, 2.931, 20.385], [5.655, 2.824, 18.907], [10.25, 1.02, 20.877], [7.508, 2.903, 24.154], [3.416, 8.156, 24.584], [4.847, 4.658, 23.048], [3.76, 2.781, 20.036], [5.582, 6.288, 20.051], [1.013, 2.9, 22.585], [3.731, 2.907, 22.769], [1.37, 9.909, 20.506], [0.18, 0.078, 16.679], [5.998, 6.828, 18.249], [4.846, 8.16, 23.046], [4.848, 1.158, 23.047], [1.23, 6.514, 16.97], [0.972, 8.157, 24.545], [8.655, 4.653, 24.585], [10.086, 4.558, 21.008], [10.101, 8.156, 23.07], [7.391, 5.062, 20.037], [4.802, 1.214, 20.95], [9.218, 1.131, 17.323], [0.972, 1.158, 24.544], [8.658, 1.153, 24.586], [4.331, 10.168, 18.614], [8.986, 6.406, 22.775], [3.415, 4.658, 24.582], [8.594, 4.522, 14.698], [6.13, 8.948, 13.2], [7.468, 8.07, 17.488], [8.161, 6.519, 15.96], [3.568, 8.77, 16.613], [6.473, 0.196, 14.96], [6.06, 8.297, 15.595], [1.856, 0.077, 12.888], [7.842, 5.018, 16.022], [8.236, 8.994, 14.638], [0.494, 3.81, 18.544], [4.842, 3.378, 16.808], [10.492, 9.958, 18.8], [3.165, 3.196, 18.176], [2.201, 8.832, 18.695], [4.146, 6.993, 15.556], [9.648, 7.281, 14.51], [8.74, 2.845, 19.556], [0.091, 0.337, 14.597], [6.753, 9.212, 14.594], [4.727, 2.11, 15.051], [3.151, 9.664, 17.76], [0.455, 10.042, 13.342], [3.613, 5.192, 16.588], [6.356, 4.772, 15.869]]}, "structure_after_r2SCAN": {"cell_angstrom": [10.5, 10.5, 30.0], "elements": "Si Si Si O O Si O Si O O O O O Si O Si O Si O O O Si O O Si O O O O O Si Si Si O Si Si O Si O O O O Si O Si O O O O O Si Si O O O Si Si O O O Si O O Si O O O O O O O O Hf O O O Hf O O O O O O O O O O O Hf Hf O O O O Hf O Hf Hf Hf Hf Hf O O O O Hf O Hf O Hf Hf O O O O Hf O O Hf O Hf Hf Hf O O Hf Hf O Hf Hf O O O O Hf O O O O O O O O O O Y O O O O O P O O Y O O O Y Y O O P O P P O O", "tags": "100000100111101010100010000011111100110000011010001111111110111101101000122212212212222111111221112121211212122211211122211221112212212111221221111111111111111111111111", "positions_angstrom": [[4.402, 6.249, 12.075], [4.351, 6.326, 8.996], [2.448, 8.462, 8.147], [2.838, 4.144, 6.307], [7.627, 9.33, 5.449], [5.653, 1.527, 7.896], [5.1, 0.856, 9.235], [7.677, 0.293, 6.143], [6.146, 0.677, 6.577], [1.129, 4.036, 12.694], [6.754, 2.454, 13.497], [3.866, 6.465, 10.538], [3.854, 7.088, 13.31], [7.079, 5.138, 6.249], [8.629, 6.586, 12.709], [1.261, 4.443, 6.557], [2.236, 4.157, 10.419], [0.442, 7.311, 6.498], [4.849, 9.272, 10.701], [1.574, 8.473, 6.763], [0.241, 3.421, 5.755], [9.214, 2.897, 6.072], [7.533, 4.368, 11.833], [8.537, 1.519, 5.413], [8.112, 7.9, 6.079], [5.745, 7.101, 8.837], [7.882, 7.853, 7.7], [10.353, 6.924, 7.948], [10.121, 3.861, 10.468], [9.817, 10.153, 12.091], [0.097, 7.567, 9.442], [8.98, 10.026, 10.679], [7.569, 6.005, 11.686], [0.495, 6.219, 10.244], [7.291, 6.694, 8.689], [4.309, 4.074, 6.985], [5.33, 0.681, 12.376], [5.631, 1.366, 13.837], [3.362, 9.729, 8.495], [4.557, 2.524, 7.298], [8.149, 4.062, 5.688], [8.451, 0.153, 7.561], [8.473, 1.536, 8.43], [9.499, 8.651, 9.986], [4.024, 10.324, 9.792], [7.405, 5.312, 7.841], [1.431, 8.47, 9.396], [3.285, 7.091, 8.061], [7.002, 2.208, 8.499], [9.685, 7.836, 5.645], [5.955, 9.833, 11.721], [0.005, 3.142, 11.867], [7.939, 6.439, 10.137], [3.89, 4.717, 12.44], [9.289, 2.78, 12.839], [7.877, 3.491, 13.12], [2.115, 1.128, 11.825], [9.075, 0.925, 9.838], [0.432, 8.454, 13.592], [4.376, 4.826, 8.42], [2.621, 3.875, 11.985], [6.012, 6.36, 11.952], [0.71, 1.766, 11.413], [0.834, 4.697, 9.758], [0.984, 4.418, 8.176], [3.044, 2.336, 12.334], [2.81, 0.464, 10.578], [9.368, 2.627, 7.67], [7.408, 9.909, 11.049], [7.318, 6.586, 5.515], [1.026, 5.926, 5.919], [5.529, 4.662, 6.06], [5.239, 9.902, 19.898], [3.051, 6.211, 22.366], [5.539, 0.965, 24.125], [3.052, 9.711, 22.368], [6.191, 2.91, 20.09], [5.581, 6.212, 22.168], [0.334, 6.207, 22.189], [4.373, 4.191, 20.52], [5.538, 4.463, 24.122], [2.739, 0.958, 24.186], [7.617, 4.228, 16.946], [7.978, 7.959, 24.188], [0.293, 4.458, 24.145], [5.538, 7.968, 24.118], [8.308, 2.704, 22.374], [0.318, 5.929, 18.996], [8.225, 0.599, 18.967], [-0.33, 7.607, 18.078], [6.807, 9.573, 18.616], [1.741, 0.049, 16.881], [4.862, 7.947, 20.382], [5.58, 9.718, 22.164], [1.59, 6.208, 23.769], [-0.306, 7.97, 20.311], [1.542, 4.874, 17.673], [1.494, 6.493, 20.486], [9.426, 0.956, 22.669], [8.61, 4.74, 18.756], [6.831, 9.71, 23.753], [2.941, 5.947, 19.038], [0.335, 9.71, 22.188], [9.653, 8.572, 16.348], [1.543, 1.227, 19.813], [1.59, 2.707, 23.768], [8.384, 6.754, 18.336], [9.423, 4.456, 22.671], [2.174, 8.262, 20.763], [6.831, 6.209, 23.756], [1.59, 9.709, 23.769], [8.308, 9.707, 22.372], [1.68, 3.946, 20.158], [6.663, 0.892, 20.265], [5.583, 2.708, 22.166], [0.043, 2.751, 20.013], [5.013, 2.644, 18.514], [9.611, 0.87, 20.53], [6.831, 2.706, 23.755], [2.738, 7.958, 24.185], [4.17, 4.461, 22.649], [3.113, 2.598, 19.622], [4.934, 6.087, 19.579], [0.335, 2.703, 22.186], [3.054, 2.71, 22.37], [0.827, 9.724, 20.165], [-0.319, -0.045, 16.474], [5.344, 6.632, 17.733], [4.168, 7.962, 22.647], [4.171, 0.961, 22.649], [0.318, 6.216, 16.548], [0.294, 7.96, 24.146], [7.977, 4.456, 24.186], [9.434, 4.387, 20.61], [9.424, 7.959, 22.671], [6.717, 4.88, 19.639], [4.151, 1.027, 20.551], [8.652, 0.967, 17.042], [0.295, 0.96, 24.146], [7.981, 0.955, 24.187], [3.787, 9.888, 18.301], [8.308, 6.208, 22.376], [2.737, 4.46, 24.184], [8.113, 4.363, 14.5], [6.078, 8.805, 12.97], [6.934, 7.926, 17.214], [7.665, 6.399, 15.682], [3.044, 8.463, 16.322], [6.425, 0.145, 14.642], [5.724, 8.386, 15.376], [1.727, -0.064, 12.878], [7.23, 4.938, 15.669], [8.047, 8.792, 14.52], [-0.16, 3.598, 18.154], [4.29, 3.263, 16.446], [9.916, 9.808, 18.546], [2.537, 3.035, 17.759], [1.619, 8.603, 18.358], [4.062, 6.759, 15.424], [9.579, 7.038, 14.6], [8.082, 2.672, 19.199], [-0.159, 0.261, 14.451], [6.609, 9.129, 14.38], [4.512, 1.913, 14.798], [2.615, 9.387, 17.429], [0.303, 9.908, 13.273], [2.984, 5.046, 16.202], [5.732, 4.818, 15.387]]}, "notes_on_the_results": {"known_limit": "The melt's height was fixed by an assumed volume for each oxide, mostly near its crystal's, so the added thickness largely repeats that input, and says little about which volumes suit a glass. Also, the blank's own HfO₂ opens about two Si–O–Si bridges a cell, and leaves about four more oxygens on one Si, so a gain in bridges against the blank needn't mean that a layer makes any. "}, "run_times": ["melt and quench of 2 cells with the learned potential PET-MAD, 64 runs (168 atoms): 2,067 to 4,628 s each on 4 vCPUs (AMD EPYC, Intel Xeon).", "r²SCAN relaxation, 128 runs (168 atoms): 126 to 1,154 s each on 16 vCPUs (AMD EPYC, Intel Xeon).", "HSE06 single point, 4 runs (168 atoms): 426 to 1,003 s each on 16 vCPUs (AMD EPYC, Intel Xeon)."]}